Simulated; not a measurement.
{"formula": "Ag2TiO3", "space_group": "C2/c", "property": "surface energy and band edges", "of": {"face": "(1 1 0)", "terminations": ["Ag, with O at 0.43 Å beneath it as cut", "Ag, with O at 0.32 Å and TiO at 0.77 Å beneath it as cut"]}, "method": {"name": "r²SCAN on a slab, with HSE06 for the band edges that are marked so", "program": "dft", "known_error": "In our tests on ten faces, ionisation energies were on average 0.4 eV off in HSE06 and 0.8 in r²SCAN, and up to 1.1 and 1.7 too low (MgO), and seven faces' affinities 0.3 and 0.4 eV off on average, and up to 0.9 and 1.2; the surface energy is untested."}, "notes": ["The band edges are the crystal's own, and leave out the face's states in the gap, which either side may hold.", "The slab's two sides differ, so its energy and stress are their means, and any pair of numbers is in the order of the terminations.", "The slab is bare and stoichiometric. A learned potential (PET-OMat) chose its cut and starting positions, from which r²SCAN relaxed it, with its middle held. A reconstruction may have been missed.", "The remaining notes are on the crystal's structure and ground state.", "r²SCAN puts Cu's and Ag's filled d levels too high, so such a compound's gap is typically 0.8 to 1.5 eV too narrow, and can close."], "caution": "Some of these results are doubtful; see the notes after them.", "structure": {"cell": {"a": 17.148, "b": 7.708, "c": 5.001, "beta": 104.95}, "sites": [["Ag", "8f", 0.0945, 0.0939, 0.0846], ["Ag", "8f", 0.2498, 0.3721, 0.2346], ["Ti", "8f", 0.0767, 0.3785, 0.6191], ["O", "4e", 0, 0.4265, 0.25], ["O", "4e", 0, 0.7653, 0.25], ["O", "8f", 0.134, 0.1945, 0.5372], ["O", "8f", 0.1352, 0.4314, 0.9892]], "relaxed_in": "r²SCAN", "starting_structure": "a measured one from the Crystallography Open Database", "slab": {"atoms": 72, "thickness_A": 21.0, "surface_cell": {"a": 5.0, "b": 9.55, "gamma": 73.0}}}, "values": {"mean_surface_energy_J_per_m2": 0.73, "ionisation_energy_eV": [6.07, 5.68], "electron_affinity_eV": [4.41, 4.02], "ionisation_energy_hse06_eV": [6.69, 6.29], "electron_affinity_hse06_eV": [4.05, 3.65], "filled_surface_states_above_valence_top_eV": 0.34, "mean_tensile_surface_stress_averaged_over_directions_N_per_m": -0.2, "outer_atoms_move_out_from_slab_middle_A": [{"Ag": -0.5}, {"Ag": -0.35}]}, "ground_state": {"method": "r²SCAN", "program": "dft", "energy_above_hull_meV_per_atom": 9, "magnetic_order": "none"}, "notes_on_the_results": {"notes": ["Relaxing moves Ag atoms by up to 1.1 Å, so the values are of a face that has rearranged, and may no longer end as it was cut.", "The cut breaks 8.8 Ag–O (2.08 to 2.35 Å) and 2.2 Ti–O (1.83 Å) bonds per nm², besides 13.1 Ag–Ag (2.89 to 3.18 Å) and 2.2 Ag–O (2.77 Å) contacts, for the two new faces together.", "Another cut of this face gives 0.76 J/m²."]}, "run_times": {"this_property": ["The learned potential PET-OMat, first guess at the structure, which DFT may not use (24 atoms): 16 s on 4 vCPUs (Intel Xeon).", "The learned potential PET-OMat, screening and relaxations of candidate slabs, 3 runs (at most 128 atoms): from 1.9 min (1 face) to 18 min (16 faces) on 16 vCPUs (AMD EPYC), summing to 23 min.", "r²SCAN relaxation in a fixed cell (72 atoms, 4 k-points, cell with vacuum, 8 steps): 6 s on one H100 GPU.", "r²SCAN relaxation in a fixed cell, 6 runs (cell with vacuum): from 43 s (48 atoms, 8 k-points, 8 steps) to 2.7 min (72 atoms, 8 k-points, 10 steps) on 16 vCPUs (Intel Xeon), summing to 10 min.", "r²SCAN relaxation in a fixed cell (48 atoms, 8 k-points, cell with vacuum, 8 steps): 1.7 min on 4 vCPUs (AMD EPYC 9R45).", "r²SCAN single point, 5 runs: from 15 s (24 atoms, 48 k-points) to 2.4 min (72 atoms, 9 k-points, cell with vacuum) on 4 vCPUs, summing to 5.2 min.", "r²SCAN single point, 10 runs (cell with vacuum): from 21 s (72 atoms, 4 k-points) to 94 s (120 atoms, 9 k-points) on 16 vCPUs, summing to 7.7 min.", "r²SCAN single point with band energies, 4 runs (cell with vacuum): from 2.2 min (72 atoms, 12 k-points, bands at 22 k-points) to 3.6 min (120 atoms, 9 k-points, bands at 17 k-points) on 16 vCPUs (Intel Xeon), summing to 11 min.", "r²SCAN single point with band energies, 2 runs (24 atoms, bands at 1 k-point): 15 s (32 k-points) and 15 s (30 k-points) on 4 vCPUs (Intel Xeon).", "HSE06 single point with band energies (24 atoms, 32 k-points, bands at 1 k-point): 37 s on 16 vCPUs (AMD EPYC).", "HSE06 single point, 3 runs (cell with vacuum): from 1.9 min (48 atoms, 6 k-points) to 4.3 min (72 atoms, 4 k-points) on 16 vCPUs (Intel Xeon), summing to 8.8 min.", "Together these used 17 vCPU-hours and 6 s of an H100.", "These runs were for 4 cuts of its faces together."]}}